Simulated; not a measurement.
{"formula": "AcCoSbO6", "space_group": "C2", "property": "a calculation that gave no result", "of": {"calculation": "magnetocrystalline anisotropy", "settings": {"functional": "r2SCAN", "self-consistent": false}}, "method": {"name": "magnetocrystalline anisotropy, for the crystal as relaxed in r²SCAN+U (U = 2.3 eV on Co)", "program": "dft"}, "notes": ["The remaining notes are on the crystal's structure and ground state.", "The crystal's structure is within 0.1 Å of space group P312.", "In our tests on oxides, the gap in r²SCAN with a U missed measured ones by 0.5 eV on average, and was about as often too wide as too narrow.", "r²SCAN+U can choose the wrong magnetic order, or give one to a crystal that really has none.", "With a U, an order of the d orbitals can distort a crystal far more than it really does."], "caution": "The crystal's structure or ground state is in some doubt; see the notes after the results.", "structure": {"cell": {"a": 5.125, "b": 8.825, "c": 5.413, "beta": 90.52}, "sites": [["Co", "2a", 0, 0, 0], ["Ac", "2b", 0, 0.6685, 0.5], ["Sb", "2a", 0, 0.3368, 0], ["O", "4c", 0.118, 0.1628, 0.2017], ["O", "4c", 0.1792, 0.8652, 0.201], ["O", "4c", 0.1996, 0.4828, 0.2036]], "relaxed_in": "r²SCAN+U (U = 2.3 eV on Co)", "starting_structure": "a calculated one from the Alexandria database"}, "ground_state": {"method": "r²SCAN+U", "program": "dft", "energy_above_hull_meV_per_atom": 31, "magnetic_order": "antiferromagnetic"}, "notes_on_the_results": {"notes": ["The anisotropy is not settled, since second variation comes out unstable, and self-consistent runs alone aren't made for an order of so low a symmetry. The finest k-mesh has 75 points, with a smearing of 0.05 eV. An unstable response may be the method's fault, or the calculated collinear order may be no minimum.", "The remaining notes are on the crystal's structure and ground state.", "The crystal's relaxation began in space group P312 with 9 atoms in the primitive cell, and didn't keep that symmetry."]}, "run_times": {"this_calculation": ["r²SCAN single point with force-theorem magnetic anisotropy, stopped by an error, 3 runs (18 atoms, 36 k-points, spin-polarised): 35 s to 2.5 min each on 16 vCPUs, summing to 4.3 min.", "r²SCAN single point (18 atoms, 36 k-points, spin-polarised): 2.6 min on 4 vCPUs (Intel Xeon).", "r²SCAN single point (18 atoms, 75 k-points, spin-polarised): 31 s on 16 vCPUs (AMD EPYC).", "pymatgen, Ewald sums of magnetic dipoles: 1 s on 4 vCPUs (Intel Xeon).", "Together these used 88 vCPU-minutes."]}}